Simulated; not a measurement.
{"formula": "(O2)ZrF5", "space_group": "Cmmm", "property": "magnetic ground state among collinear orders", "method": {"name": "r²SCAN+rVV10", "program": "dft", "known_error": "On insulators without a U in our tests, it told rightly whether a magnet has a net moment or is an antiferromagnet in 124 of 135, missed measured ordered moments by 0.4 μB on average, and gave an order to 9 of 22 that really have none. Its competing phases and elements may have used one too. Put on one zero, their energies agreed within 0.13 meV per atom in nine of ten, but about one magnetic run in fifty ended in another state."}, "notes": ["The moments are spins alone, and a site's is that within a sphere whose radius is about 0.4 of its atom's shortest bond.", "A label such as O1 counts that element's sites, in the structure's order.", "Where the moments lie on non-metals, the gap in r²SCAN+rVV10 can be far narrower than a hybrid functional's."], "caution": "Some of these results are doubtful; see the notes after them.", "values": {"magnetic_order": "ferromagnetic", "kind_of_order_is_decided_in_this_method": false, "net_moment_μB_per_formula_unit": 1.0, "magnetisation_T": 0.1, "site_moments_μB": {"O1": 0.32, "O2": 0.33, "F2": -0.08}, "list_of_orders": [{"order": "spins opposed in all of the O1–O2 pairs at 3.45 Å, none at 4.14 Å and none of the O2–O2 pairs at 5.93 Å", "energy_meV_per_magnetic_atom": -0.1}, {"order": "parallel spins", "energy_meV_per_magnetic_atom": 0}, {"order": "spins opposed in all of the O1–O2 pairs at 3.45 Å, none at 4.14 Å and all of the O2–O2 pairs at 5.93 Å", "energy_meV_per_magnetic_atom": 0.1}]}, "structure": {"cell": {"a": 6.711, "b": 9.348, "c": 7.079}, "sites": [["Zr", "4i", 0, 0.3074, 0], ["O", "4j", 0, 0.4388, 0.5], ["O", "4k", 0, 0, 0.419], ["F", "4l", 0, 0.5, 0.164], ["F", "8n", 0, 0.2462, 0.2788], ["F", "8p", 0.1981, 0.1312, 0]], "relaxed_in": "r²SCAN+rVV10", "starting_structure": "a calculated one from the Alexandria database"}, "ground_state": {"method": "r²SCAN+rVV10", "program": "dft", "energy_above_hull_meV_per_atom": 67}, "notes_on_the_results": {"notes": ["By their coarse meshes of k-points, the list's energies can be several meV off.", "The lowest orders that were compared lie within 1 meV per magnetic atom of each other, so in this method the crystal would order only below about 10 K, if at all, unless other pairs of spins couple more strongly.", "The magnetic order is undecided, since the lowest states are too close to rank with confidence. One of them has opposed spins and no net moment, and the values are for another.", "No state is clearly lower than this one, of those found from ten collinear starts. The list's distances and energies, per O, are from rougher runs with fewer k-points, on the structure relaxed from parallel spins. With the full k-points, and relaxed only where that promised a gain, the best other state lies 0.1 meV per O lower. That is so slight that parallel spins are shown by convention. The gap depends on the order: in r²SCAN+rVV10 and on the same k-points, another state, with opposed spins and no net moment, has a gap that is 0.08 eV wider. The list leaves out further states, from +0.3 up."]}}